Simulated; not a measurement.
{"material": "an amorphous solid of 65.0% TeO₂, 15.0% Li₂O, 20.0% ZnO by moles", "nominal_atomic_percent": {"Li": 10.71, "O": 58.93, "Te": 23.21, "Zn": 7.14}, "how_its_cells_were_made": "The learned potential PET-MAD-S 1.6 cooled 6 melts of about 99 atoms (starting temperature 3400 to 3700 K) at 94 to 100 K/ps, with its pressure corrected to DFT's, to 45% of their starting temperature, and then to 300 K in a few ps. VASP, in r²SCAN+rVV10 without spin, then relaxed each glass's atoms and volume at 0 K. Springs kept the hot anions from pairing. So fast a quench leaves more disorder than a real glass has, and the composition may really crystallise or unmix.", "cell": "Number 5 of 6. One cell's values scatter about the glass's.", "atoms_in_the_cell": {"Li": 10, "O": 56, "Te": 22, "Zn": 7}, "structure": {"method": "A learned potential's quench, last relaxed in r²SCAN+rVV10 by our DFT code.", "cubic_cell_side_angstrom": 11.119, "positions_angstrom": {"Li": [[2.09, 6.51, 10.33], [5.97, 7.57, 6.36], [3.0, 9.35, 0.17], [5.87, 3.0, 10.54], [10.07, 3.2, 9.35], [9.61, 2.25, 2.82], [8.95, 7.3, 6.97], [1.68, 6.34, 6.38], [10.38, 5.13, 7.35], [3.59, 0.83, 1.42]], "O": [[7.23, 2.63, 3.34], [0.26, 6.19, 1.48], [6.12, 10.66, 2.85], [2.35, 0.7, 3.15], [2.0, 4.61, 0.06], [7.33, 0.09, 7.64], [9.4, 4.81, 5.58], [2.42, 3.87, 4.19], [10.06, 1.26, 6.74], [7.18, 5.29, 3.95], [2.22, 8.26, 6.9], [7.64, 2.42, 0.17], [3.91, 6.3, 9.11], [3.24, 5.08, 6.84], [0.15, 9.7, 5.99], [7.56, 2.84, 6.33], [0.62, 7.76, 10.25], [8.84, 4.69, 8.43], [0.67, 4.54, 6.21], [0.16, 8.57, 2.06], [0.87, 6.63, 4.61], [9.59, 1.07, 9.87], [4.61, 10.42, 0.66], [5.1, 8.09, 2.33], [1.28, 2.09, 0.14], [10.9, 7.04, 7.25], [0.59, 2.72, 8.45], [8.07, 7.33, 8.79], [3.37, 9.41, 9.39], [6.39, 4.95, 9.78], [4.08, 2.45, 0.22], [2.32, 9.07, 3.36], [10.75, 2.57, 4.23], [4.53, 8.42, 5.45], [1.84, 1.72, 6.12], [6.02, 8.86, 7.96], [2.96, 7.53, 0.53], [7.79, 6.44, 1.9], [5.94, 0.79, 5.09], [3.22, 6.15, 2.71], [5.94, 5.73, 7.0], [7.76, 8.73, 3.26], [10.23, 1.07, 1.2], [1.56, 10.58, 0.98], [3.81, 10.8, 7.07], [8.53, 11.11, 4.46], [10.12, 9.86, 11.05], [2.79, 0.96, 9.27], [5.63, 7.89, 10.98], [9.02, 9.24, 7.36], [4.9, 3.25, 5.15], [7.69, 7.21, 5.54], [10.37, 4.4, 10.69], [5.78, 2.23, 8.62], [4.9, 4.09, 2.7], [9.24, 4.05, 2.31]], "Te": [[4.28, 10.98, 8.91], [5.44, 2.06, 3.75], [0.31, 0.27, 10.8], [8.48, 0.8, 0.28], [11.07, 4.93, 4.52], [6.88, 10.21, 4.55], [4.04, 4.92, 4.14], [0.31, 4.33, 1.06], [1.07, 10.37, 2.88], [4.67, 4.89, 8.11], [4.44, 6.65, 1.16], [7.43, 4.45, 2.18], [7.51, 1.99, 8.04], [6.05, 9.37, 1.22], [2.69, 2.93, 10.23], [3.14, 9.54, 5.69], [0.42, 8.73, 7.6], [8.11, 5.68, 9.83], [10.48, 7.91, 0.46], [0.69, 1.14, 7.51], [7.67, 9.4, 8.66], [8.38, 7.01, 3.76]], "Zn": [[7.4, 4.92, 5.96], [1.46, 2.07, 4.1], [9.54, 10.6, 5.98], [9.32, 2.67, 5.5], [2.32, 3.55, 6.32], [4.73, 7.99, 9.25], [1.55, 7.23, 2.86]]}}, "density": {"method": "The volume that VASP's r²SCAN+rVV10 gave after the learned potential's quench.", "known_error": "It was 4% from the measured density (root mean square) in 45 oxide glasses and dense films.", "g_per_cm3": 5.11}, "thermal_conductivity": {"method": "Calculated by the harmonic theory of Allen and Feldman, in r²SCAN+rVV10 without spin, by our plane-wave PAW DFT code. That relaxed the cell's atoms again at its volume, to 0.003 eV/Å, and found its force constants by perturbation theory, at 500 eV and Γ. They were interpolated to 4×4×4 wavevectors, with the long-ranged forces of the Born charges. A mode's diffusivity sums its couplings to the others by the heat flux, and we gave that sum's delta function a Gaussian's standard deviation of 1 meV, which is four spacings of the lower half of the modes. The modes have Bose–Einstein statistics, and the structure is frozen at every temperature. Anharmonicity, the long free paths of sound waves, any electrons' heat and a film's interfaces are left out.", "known_error": "It usually reads low, and it failed its check on films. For about 55 bulk oxide glasses at room temperature, it gave a median 0.8 of the measured value, and 0.65 to 1.1 for eight in ten. About a quarter of those were measured as diffusivities, which we multiplied by our own heat capacities. For 19 oxide and nitride films the median was 0.8 too, but that range was 0.5 to 1.6, and it predicted the changes between one laboratory's films no better than assuming none. In–Zn and In–Ga–Zn oxides read 0.45 to 0.75, and no oxide of Hf or Zr could be checked. Other temperatures are nearly unchecked, and the cold values can be much lower still, as Si₃N₄'s was at 100 K.", "at_300_k_w_per_m_k": 0.519, "along_x_y_and_z_at_300_k_w_per_m_k": [0.479, 0.667, 0.412], "by_temperature_w_per_m_k": {"100 K": 0.306, "150 K": 0.391, "200 K": 0.449, "250 K": 0.49, "300 K": 0.519, "400 K": 0.555, "500 K": 0.575, "600 K": 0.587}}, "dielectric_response": {"method": "Perturbation theory in r²SCAN+rVV10 by our DFT code, on a shifted 2×2×2 mesh, with the ions' part from the harmonic modes at Γ. One soft mode can dominate that part in a cell.", "known_error": "These weren't themselves checked against measurements. In 356 oxide cells both constants were a median 2% above those of a method in VASP, whose static constant erred by about 25% against measured oxides. That one was 1.6 to 1.8 times too high for five of nine films with much La or Zr, and only 0.4 to 0.6 of the four highest measured constants, those of Nb₂O₅, SrTa₂O₆, LaLuO₃ and a bismuth borate.", "electronic_dielectric_constant": 4.13, "static_dielectric_constant": 16.7, "mean_born_charges_e": {"Li": 1.16, "O": -2.0, "Te": 3.84, "Zn": 2.26}}, "run_times": ["r²SCAN+rVV10 relaxation, perturbation theory with a field and Allen–Feldman sums in our DFT code (95 atoms): 651 s on 16 vCPUs (AMD EPYC)."]}